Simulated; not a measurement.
{"formula": "PdAu6Al", "space_group": "Amm2", "property": "relaxed structure and formation energy", "method": {"name": "r²SCAN", "program": "dft", "known_error": "On alloys and other crystals with few anions or none in our tests, it missed measured formation enthalpies by 0.05 eV per atom and volumes by 1.5% on average. Its competing phases and elements may have used any of our builds. Put on one zero, their energies agreed within 0.13 meV per atom in nine of ten, but about one magnetic run in fifty ended in another state."}, "notes": ["A learned potential took the relaxation's first steps, and DFT finished it. No distortion of lower symmetry was looked for, except any that an order of spins or orbitals brings, so the crystal may be unstable against one.", "The values with spin–orbit coupling rest on a further run, with no atom moved. All the others leave it out.", "The hull is built from a list of measured and predicted phases of these elements, in the same method. Most of those were relaxed by a learned potential and then loosely by DFT, which in a few left the potential's cell as it was.", "In our tests the cohesive energies of 22 transition metals missed by 0.4 eV per atom on average, and a compound carries its elements' errors in proportion.", "The states at the Fermi level are averaged over about 0.1 eV.", "A label such as Au1 counts that element's sites, in the structure's order.", "The formation energy is relative to fcc Pd (ferromagnetic in r²SCAN, unlike the real metal; the moments lower that metal by about 10 meV per Pd atom), fcc Au and fcc Al.", "Our list of phases has no other structure of this formula, so none was compared."], "values": {"formation_energy_eV_per_atom": -0.19, "energy_above_hull_meV_per_atom": 43, "cohesive_energy_eV_per_atom": 3.72, "band_gap_eV": 0.0, "states_at_fermi_level_per_eV_per_atom": 0.29, "unenhanced_sommerfeld_coefficient_mJ_per_K2_per_mol_of_atoms": 0.69, "density_g_per_cm3": 16.25, "volume_Å3_per_atom": 16.8, "magnetic_order": "none", "formation_energy_with_spin_orbit_eV_per_atom": -0.197, "band_gap_with_spin_orbit_eV": 0.0, "states_at_fermi_level_with_spin_orbit_per_eV_per_atom": 0.29, "dimensions_of_bonding": 3, "is_polar": true, "nearest_neighbours_Å": {"Pd–Al": 2.61, "Au–Al": 2.77, "Pd–Au": 2.81, "Au–Au": 2.83}, "neighbours": {"Pd": "2 Al at 2.61 Å and 10 Au at 2.81 to 3.14 Å [cuboctahedron]", "Au1": "10 Au at 2.84 to 3.15 Å and 2 Al at 2.86 Å [cuboctahedron]", "Au2": "10 Au at 2.89 to 3.02 Å and 2 Pd at 2.91 Å [cuboctahedron]", "Au3": "2 Al at 2.77 Å, 8 Au at 2.83 to 3.15 Å and 2 Pd at 2.85 and 3.14 Å [cuboctahedron]", "Au4": "2 Pd at 2.81 Å, 8 Au at 2.83 to 3.02 Å and 2 Al at 2.86 and 3.13 Å [cuboctahedron]", "Al": "2 Pd at 2.61 Å and 10 Au (4 at 2.77, 4 at 2.86 and 2 at 3.13 Å) [cuboctahedron]"}, "shortest_distances_of_other_pairs_Å": {"Pd–Pd": 3.75, "Al–Al": 3.75}, "lowest_mixture_of_other_formulas": [{"formula": "Au", "share_of_atoms": 0.625}, {"formula": "PdAuAl", "space_group": "P-62m", "share_of_atoms": 0.375, "formation_energy_eV_per_atom": -0.622, "structure_is_by_analogy": true}], "energy_above_that_mixture_meV_per_atom": 43}, "structure": {"cell": {"a": 3.745, "b": 8.466, "c": 8.479}, "sites": [["Pd", "2a", 0, 0, 0], ["Au", "2a", 0, 0, 0.4701], ["Au", "2b", 0.5, 0, 0.7371], ["Au", "4d", 0, 0.2401, 0.2353], ["Au", "4e", 0.5, 0.2477, 0.985], ["Al", "2b", 0.5, 0, 0.2146]], "relaxed_in": "r²SCAN", "before_relaxation": {"source": "a calculated one from the Alexandria database", "space_group": "Amm2", "cell": {"a": 3.854, "b": 8.379, "c": 8.574}, "sites": [["Pd", "2a", 0, 0, 0], ["Au", "2a", 0, 0, 0.4762], ["Au", "2b", 0.5, 0, 0.7404], ["Au", "4d", 0, 0.2398, 0.2369], ["Au", "4e", 0.5, 0.2491, 0.9862], ["Al", "2b", 0.5, 0, 0.2135]]}}, "notes_on_the_results": {"notes": ["No lower state came from starting with parallel or opposed spins."]}, "run_times": {"relaxation_and_ground_state": ["The learned potential PET-MAD, first guess at the structure, which DFT may not use (8 atoms): 17 s on 4 vCPUs (AMD EPYC).", "r²SCAN single point, 8 runs (8 atoms): from 11 s (250 k-points, light settings) to 31 s (640 k-points) on 4 vCPUs (AMD EPYC), summing to 2.5 min.", "r²SCAN single point, 4 runs (16 atoms, spin-polarised, light settings): from 17 s to 20 s (both of those: 128 k-points) on 16 vCPUs (AMD EPYC), summing to 74 s.", "r²SCAN relaxation, 2 runs (8 atoms): 13 s (300 k-points, 7 steps) and 19 s (640 k-points, 6 steps) on 16 vCPUs (AMD EPYC).", "r²SCAN single point with band energies (8 atoms, 350 k-points, bands at 274 k-points): 17 s on 16 vCPUs (AMD EPYC).", "r²SCAN single point with density of states (8 atoms, 128 k-points, 1,024-point k-mesh for the density of states): 33 s on 4 vCPUs (AMD EPYC).", "r²SCAN+SOC single point with density of states (8 atoms, 128 k-points, 1,024-point k-mesh for the density of states): 32 s on 16 vCPUs (AMD EPYC).", "Together these used 55 vCPU-minutes."]}}